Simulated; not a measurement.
{"formula": "Sr(VO)2(PO4)2·4H2O", "space_group": "Cc", "property": "refractive index and optical absorption", "method": {"name": "r²SCAN+U by independent particles, moved to HSE06's gap, without excitons, local fields, phonons or spin–orbit coupling", "program": "dft", "known_error": "We have no test on magnets, and in our tests on 54 other crystals with direct gaps over 1.2 eV, it missed the refractive index measured below the gap by 3% on average."}, "notes": ["In a magnet one shift for all transitions is crude, and those within an ion's own shell, which colour many such crystals, are missing.", "The onsets share the error of HSE06's gap. In our tests on seven magnetic oxides of Ti or V, HSE06's gap was 0.9 to 2.2 eV wider than the measured one.", "Coordinates of k are in the reciprocal axes of the conventional cell.", "The remaining notes are on the crystal's structure and ground state.", "r²SCAN+U can choose the wrong magnetic order, or give one to a crystal that really has none.", "A U can give moments to a compound with one d electron that really has none, as it does the metal SrVO₃, and VO₂, whose ions really pair."], "caution": "Some of these results are doubtful; see the notes after them.", "structure": {"cell": {"a": 9.015, "b": 8.996, "c": 12.818, "beta": 100.49}, "sites": [["Sr", "4a", 0.0035, 0.1902, -0.0018], ["V", "4a", 0.1194, 0.1098, 0.7017], ["V", "4a", 0.1452, 0.3853, 0.2898], ["H", "4a", 0.0543, 0.144, 0.4461], ["H", "4a", 0.2222, 0.5014, 0.4977], ["H", "4a", 0.2018, 0.0682, 0.5032], ["H", "4a", 0.1935, 0.3404, 0.5382], ["H", "4a", 0.2934, 0.3166, 0.9318], ["H", "4a", 0.3383, 0.288, 0.0568], ["H", "4a", 0.4144, -0.004, 0.9296], ["H", "4a", 0.4296, 0.0248, 0.0522], ["P", "4a", 0.3832, 0.3598, 0.7451], ["P", "4a", 0.3828, 0.1403, 0.2428], ["O", "4a", 0.0012, 0.2287, 0.3237], ["O", "4a", 0.096, 0.0874, 0.5108], ["O", "4a", 0.1078, 0.3689, 0.1636], ["O", "4a", 0.1349, 0.1164, 0.8279], ["O", "4a", 0.2104, 0.3957, 0.476], ["O", "4a", 0.2559, 0.315, 0.9981], ["O", "4a", 0.2556, 0.0533, 0.1738], ["O", "4a", 0.2738, 0.2558, 0.673], ["O", "4a", 0.3021, 0.4561, 0.8159], ["O", "4a", 0.3212, 0.2442, 0.3203], ["O", "4a", 0.3854, 0.0405, 0.495], ["O", "4a", 0.4567, 0.4544, 0.6678], ["O", "4a", 0.4623, 0.2278, 0.1643], ["O", "4a", 0.4948, 0.038, 0.3142]], "relaxed_in": "r²SCAN+U (U = 1 eV on V)", "starting_structure": "a calculated one from the Materials Project"}, "values": {"refractive_index_at_long_wavelengths": 1.71, "electronic_permittivity": 2.92, "refractive_index_at_589_nm": 1.73, "refractive_index_at_589_nm_by_polarisation": {"at 3° from a": 1.68, "along b": 1.68, "nearly perpendicular to the ab plane": 1.82}, "birefringence_at_long_wavelengths": 0.134, "birefringence_at_589_nm": 0.141, "abbe_number": 50, "onset_of_direct_absorption_at_1_per_μm_eV": 4.09, "onset_above_band_gap_eV": 0.29, "onset_of_direct_absorption_at_10_per_μm_eV": 6.52, "direct_absorption_at_589_nm_per_μm": 0, "efficiency_of_an_ideal_solar_cell_0.5_μm_thick_by_direct_absorption_percent": 0.0}, "ground_state": {"method": "r²SCAN+U", "program": "dft", "energy_above_hull_meV_per_atom": 0, "magnetic_order": "ferromagnetic", "kind_of_order_is_decided_in_this_method": false}, "notes_on_the_results": {"notes": ["Every transition is moved up by 1.71 eV, which makes the least direct gap 3.98 eV, as in HSE06. The band gap in HSE06 is 3.80 eV, and without phonons nothing is absorbed between the two.", "The transition across r²SCAN+U's least direct gap, at a point near k = (0.27, 0.22, −0.57), is forbidden or nearly so: its Kane energy 2|p|²/m is under 0.01 eV. The first transition at that point whose mean Kane energy is 1 eV or more lies 2.98 eV higher.", "Some polarisation reaches 1 per μm at 4.08 eV, but from 4.40 to 5.51 eV none does, and only at 6.04 eV do they all. The first polarisation lies along b and the last at 22° from a, 90° apart. In between, the strongest absorption falls back to 0.00 per μm, at 4.60 eV.", "Up to 11 eV, the mean ε₂, smoothed by 0.1 eV, has 5 peaks, of which the lowest in energy and the most prominent are 0.17 at 4.2 eV, 2.9 at 7.7 eV, 2.6 at 8.8 eV and 2.5 at 10.8 eV.", "A weaker band lies below the main absorption, and the onset at 1 per μm may be either's.", "The remaining notes are on the crystal's structure and ground state.", "The magnetic order is undecided, since the lowest states are too close to rank with confidence.", "The gap depends on the order: in r²SCAN+U and on the same k-points, another state, with opposed spins and no net moment, has a gap that is 0.23 eV wider."]}, "run_times": {"this_property": ["HSE06 single point with band energies (54 atoms, 16 k-points, bands at 4 k-points, spin-polarised): 2.5 min on 16 vCPUs (AMD EPYC).", "r²SCAN+U single point with independent-particle optics (54 atoms, 72 k-points, 36-point k-mesh for the optics, 297 bands, k·p interpolation between the k-points, spin-polarised): 3.1 min on 16 vCPUs (AMD EPYC).", "r²SCAN+U single point with independent-particle optics (54 atoms, 72 k-points, 1 k-point for the optics, 100 empty bands, spin-polarised): 2.5 min on 16 vCPUs (AMD EPYC).", "Together these used 2.2 vCPU-hours."]}}